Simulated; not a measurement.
{"formula": "Bi4Ti3O12", "space_group": "C2/m", "property": "orbital make-up of the electronic states", "method": {"name": "r²SCAN, with Löwdin's projections of the states", "program": "our DFT code", "known_error": "In our tests on 61 crystals, our DFT code and VASP agreed within 0.05 eV on a centre and 1 point on a share nine times in ten, but another choice of orbitals often changes a share by 10 to 60% of itself, and typically moves a centre by 0.1 eV, or by 0.3 for an early metal's d and 0.7 for a metal's p."}, "notes": ["Our DFT code projects the states on free atoms' orbitals, made orthogonal by Löwdin's method, and our own script averages over energy, so counts and shares are approximate.", "A shell's centre is the mean energy of the middle 80% of its filled states, over all its element's atoms, and its marks are the means around their 10% and 90% points. Its count includes its share of the bonds, so a formally empty shell has one too.", "What a shell has below the lowest energy that is counted, as in the 2s bands of N, O and F, is left out, so its count can be short.", "Energies are from the valence-band top, and states are counted down to −12 eV, or −17 for Bi 6s. A shell may have gaps between its marks, so its centre is a mean and needn't be a level. Weight in a distant band can pull a mark far out, and the centre too.", "The shares of the highest filled and the lowest empty state are means over any states that are degenerate with them. Those within 0.3 eV can differ, since a flatter band nearby can outweigh that state.", "The rest of the states lies in shells that aren't named, such as most elements' outer s, or in no orbital, as between the atoms. Most metals' empty p shells aren't projected on, so their neighbours' counts and shares take in part of that weight.", "These states are calculated without spin–orbit coupling, which would split Bi 6p.", "The remaining notes are on the crystal's structure and ground state.", "With spin–orbit coupling a gap in r²SCAN is usually too narrow, so it needn't be nearer the real one than the gap without."], "values": {"filled_shells": {"Bi 6s": {"electrons_per_atom": 1.8, "centre_eV": -8.89, "lower_mark_eV": -10.6, "upper_mark_eV": -2.0}, "Bi 6p": {"electrons_per_atom": 1.3, "centre_eV": -4.15, "lower_mark_eV": -5.6, "upper_mark_eV": -2.0}, "Ti 3d": {"electrons_per_atom": 2.0, "centre_eV": -3.74, "lower_mark_eV": -5.3, "upper_mark_eV": -2.0}, "O 2p": {"electrons_per_atom": 4.9, "centre_eV": -2.98, "lower_mark_eV": -5.3, "upper_mark_eV": -1.2}}, "shares_within_0.3_eV_of_the_valence_band_top_percent": {"O 2p": 99, "the rest": 1}, "shares_within_0.3_eV_of_the_conduction_band_bottom_percent": {"Ti 3d": 87, "Bi 6p": 6, "O 2p": 5, "the rest": 2}, "shares_of_the_highest_filled_state_percent": {"O 2p": 99}, "shares_of_the_lowest_empty_state_percent": {"Ti 3d": 98, "O 2p": 1, "Bi 6p": 1}}, "structure": {"cell": {"a": 5.486, "b": 5.403, "c": 16.711, "beta": 96.93}, "sites": [["Bi", "4i", 0.2517, 0, 0.5765], ["Bi", "4i", 0.3687, 0, 0.8666], ["Ti", "2a", 0, 0, 0], ["Ti", "4i", 0.116, 0, 0.257], ["O", "4e", 0.25, 0.25, 0], ["O", "4h", 0, 0.25, 0.5], ["O", "4i", 0.0231, 0, 0.1193], ["O", "4i", 0.1422, 0, 0.3635], ["O", "8j", 0.1713, 0.2401, 0.7665]], "relaxed_in": "r²SCAN", "starting_structure": "a calculated one from the Alexandria database"}, "ground_state": {"method": "r²SCAN", "program": "our DFT code", "energy_above_hull_meV_per_atom": 30, "magnetic_order": "none"}, "notes_on_the_results": {"notes": ["The remaining notes are on the crystal's structure and ground state.", "The crystal lies 30 meV per atom above another structure of this formula, one from the Materials Project in space group Pc.", "Without spin–orbit coupling, a wide gap in r²SCAN of an oxide of Bi is typically within about 10% of the measured edge of absorption."]}, "run_times": {"this_property": ["Our DFT code, r²SCAN single point with density of states (19 atoms, 147 k-points, 900-point k-mesh for the density of states): 39 s on 16 vCPUs (AMD EPYC)."]}}